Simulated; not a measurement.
{"formula": "C5H8N10", "space_group": "P2_1", "property": "orbital make-up of the electronic states", "method": {"name": "r²SCAN+rVV10, with Löwdin's projections of the states", "program": "our DFT code", "known_error": "In our tests on 61 crystals, our DFT code and VASP agreed within 0.05 eV on a centre and 1 point on a share nine times in ten, but another choice of orbitals often changes a share by 10 to 60% of itself, and typically moves a centre by 0.1 eV, or by 0.3 for an early metal's d and 0.7 for a metal's p."}, "notes": ["Our DFT code projects the states on free atoms' orbitals, made orthogonal by Löwdin's method, and our own script averages over energy, so counts and shares are approximate.", "A shell's centre is the mean energy of the middle 80% of its filled states, over all its element's atoms, and its marks are the means around their 10% and 90% points. Its count includes its share of the bonds, so a formally empty shell has one too.", "What a shell has below the lowest energy that is counted, as in the 2s bands of N, O and F, is left out, so its count can be short.", "Energies are from the valence-band top, and states are counted down to −12 eV. A shell may have gaps between its marks, so its centre is a mean and needn't be a level. Weight in a distant band can pull a mark far out, and the centre too.", "The shares of the highest filled and the lowest empty state are means over any states that are degenerate with them. Those within 0.3 eV can differ, since a flatter band nearby can outweigh that state.", "The rest of the states lies in shells that aren't named, such as most elements' outer s, or in no orbital, as between the atoms.", "The remaining notes are on the crystal's structure and ground state.", "In a crystal of molecules, the gap in r²SCAN+rVV10 was typically 35 to 45% narrower than by G₀W₀ in our tests."], "caution": "The crystal's structure or ground state is in some doubt; see the notes after the results.", "structure": {"cell": {"a": 3.537, "b": 15.835, "c": 8.249, "beta": 102.4}, "sites": [["C", "2a", 0.0185, 0, 0.0602], ["C", "2a", 0.1055, 0.3172, 0.101], ["C", "2a", 0.13, 0.2141, 0.596], ["C", "2a", 0.1938, 0.4756, 0.0968], ["C", "2a", 0.2503, 0.3952, 0.1685], ["H", "2a", 0.0911, 0.884, 0.3076], ["H", "2a", 0.1227, 0.0907, 0.5241], ["H", "2a", 0.0989, 0.6678, 0.7439], ["H", "2a", 0.2122, 0.7998, 0.5538], ["H", "2a", 0.2275, 0.4056, 0.5808], ["H", "2a", 0.4414, 0.6152, 0.6819], ["H", "2a", 0.4654, 0.2528, 0.8103], ["H", "2a", 0.4868, 0.1435, 0.7729], ["N", "2a", 0.0201, 0.754, 0.9574], ["N", "2a", -0.0099, 0.148, 0.5002], ["N", "2a", 0.0094, 0.2916, 0.5462], ["N", "2a", 0.1379, 0.3601, 0.6511], ["N", "2a", 0.1936, 0.0187, 0.1905], ["N", "2a", 0.2562, 0.6648, 0.6541], ["N", "2a", 0.3872, 0.5305, 0.2095], ["N", "2a", 0.3848, 0.2026, 0.7364], ["N", "2a", 0.4475, 0.9865, 0.6579], ["N", "2a", 0.4757, 0.4046, 0.3218]], "relaxed_in": "r²SCAN+rVV10", "starting_structure": "a measured one from the Crystallography Open Database"}, "values": {"filled_shells": {"C 2p": {"electrons_per_atom": 2.2, "centre_eV": -5.32, "lower_mark_eV": -9.9, "upper_mark_eV": -1.6}, "H 1s": {"electrons_per_atom": 0.5, "centre_eV": -7.12, "lower_mark_eV": -9.7, "upper_mark_eV": -2.6}, "N 2p": {"electrons_per_atom": 3.6, "centre_eV": -4.13, "lower_mark_eV": -8.6, "upper_mark_eV": -0.6}}, "shares_within_0.3_eV_of_the_valence_band_top_percent": {"N 2p": 89, "H 1s": 5, "C 2p": 1, "the rest": 5}, "shares_within_0.3_eV_of_the_conduction_band_bottom_percent": {"N 2p": 51, "C 2p": 46, "the rest": 3}, "shares_of_the_highest_filled_state_percent": {"N 2p": 86, "H 1s": 5, "C 2p": 2, "the rest": 6}, "shares_of_the_lowest_empty_state_percent": {"N 2p": 52, "C 2p": 43, "H 1s": 1, "the rest": 4}}, "ground_state": {"method": "r²SCAN+rVV10", "program": "our DFT code", "energy_above_hull_meV_per_atom": 290, "magnetic_order": "none"}, "notes_on_the_results": {"notes": ["The remaining notes are on the crystal's structure and ground state.", "Its volume ends 7% smaller and its cell's a ends 6% shorter than in the measured structure from which it began. The calculation leaves out thermal and zero-point expansion."]}, "run_times": {"this_property": ["Our DFT code, r²SCAN+rVV10 single point with density of states (46 atoms, 63 k-points, 448-point k-mesh for the density of states): 2.1 min on 16 vCPUs (AMD EPYC)."]}}